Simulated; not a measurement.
{"formula": "HfTaB3", "space_group": "Cmcm", "property": "electric field gradients and quadrupole couplings", "method": {"name": "r²SCAN", "program": "dft", "known_error": "In our tests on 74 crystals, 83 quadrupole couplings of various elements lay typically 10% from the measured ones, and within 25% four times in five, though small ones can be far off."}, "notes": ["The gradients are for atoms at rest. Vzz is the tensor's principal value of largest size. A coupling is the size of eQVzz/h, for the isotope's tabulated quadrupole moment Q (Stone, IAEA, INDC(NDS)-0833, 2021). A site's number counts its element's sites in the structure's order.", "Spin–orbit coupling is left out, which can move the gradients at and beside Hf and Ta. In our tests it moved some heavy elements' by next to nothing, and Bi's in Bi₂Se₃ by over half."], "caution": "Some of these results are doubtful; see the notes after them.", "structure": {"cell": {"a": 3.38, "b": 19.55, "c": 3.148}, "sites": [["Hf", "4c", 0, 0.07, 0.25], ["Ta", "4c", 0, 0.7958, 0.25], ["B", "4c", 0, 0.3835, 0.25], ["B", "4c", 0, 0.4766, 0.25], ["B", "4c", 0, 0.6665, 0.25]], "relaxed_in": "r²SCAN", "starting_structure": "a calculated one from the Alexandria database"}, "values": {"sites": {"Hf": {"Vzz_1e21_V_per_m2": 8.39, "asymmetry": 0.07, "isotope": "177Hf", "quadrupole_coupling_size_MHz": 684, "highest_NQR_line_MHz": 146}, "Ta": {"Vzz_1e21_V_per_m2": 12.3, "asymmetry": 0.17, "isotope": "181Ta", "quadrupole_coupling_size_MHz": 939, "highest_NQR_line_MHz": 201}, "B1": {"Vzz_1e21_V_per_m2": -0.19, "asymmetry": 0.77, "Vzz_axis": "along a", "isotope": "11B", "quadrupole_coupling_size_MHz": 0.183, "highest_NQR_line_MHz": 0.1}, "B2": {"Vzz_1e21_V_per_m2": -0.13, "asymmetry": 0.35, "Vzz_axis": "along a", "isotope": "11B", "quadrupole_coupling_size_MHz": 0.126, "highest_NQR_line_MHz": 0.064}, "B3": {"Vzz_1e21_V_per_m2": -0.19, "asymmetry": 0.86, "Vzz_axis": "along a", "isotope": "11B", "quadrupole_coupling_size_MHz": 0.188, "highest_NQR_line_MHz": 0.105}}}, "ground_state": {"method": "r²SCAN", "program": "dft", "energy_above_hull_meV_per_atom": 18, "magnetic_order": "none"}, "notes_on_the_results": {"notes": ["By Löwdin's projections, B1's p orbital along the axis of Vzz holds 0.93 electrons, and the two across it 0.84 each on average; B2's p orbital along the axis of Vzz holds 0.93 electrons, and the two across it 0.84 each on average; B3's p orbital along the axis of Vzz holds 0.93 electrons, and the two across it 0.87 each on average. These counts move charge from anions to cations, so they compare only between sites with like neighbours, and to about 0.03 electron. In our tests an imbalance of under 0.2 electron followed the gradient poorly.", "At Hf and Ta, a coarser mesh of k-points may change the gradient by up to a quarter, or by 0.04 × 10²¹ V/m² where it is small.", "Where the asymmetry is near 1, Vzz's sign and axis say little."]}, "run_times": {"this_property": ["r²SCAN single point with electric field gradients, 2 runs (10 atoms): 12 s (1,760 k-points) and 20 s (3,750 k-points) on 16 vCPUs (AMD EPYC).", "r²SCAN single point (10 atoms, 810 k-points): 26 s on 4 vCPUs (AMD EPYC).", "Together these used 10 vCPU-minutes."]}}